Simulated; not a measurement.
{"material": "β-Al₁.₂₅Ga₀.₇₅O₃/β-AlIn₀.₂₅Ga₀.₇₅O₃ on β-AlIn₀.₂₅Ga₀.₇₅O₃(−201)", "family": "junctions of β-Ga₂O₃'s alloys", "design": {"substrate": "beta-AlIn0.25Ga0.75O3", "face": "-201", "first": "beta-Al1.25Ga0.75O3", "second": "beta-AlIn0.25Ga0.75O3"}, "junction": "β-Al₁.₂₅Ga₀.₇₅O₃/β-AlIn₀.₂₅Ga₀.₇₅O₃ on β-AlIn₀.₂₅Ga₀.₇₅O₃(−201)", "structure": "β-gallia", "substrate": "β-AlIn₀.₂₅Ga₀.₇₅O₃", "face": "(−201)", "method": {"program": "dft", "version": "0.2.0 for most permittivities and relaxations of superlattices", "settings": "PAW at 520 eV. Each layer is relaxed in r²SCAN as a strained bulk crystal. Its band edges are those of a dielectric-dependent hybrid, which is PBE0 with its share of exact exchange set once to the inverse of the layer's electronic permittivity in r²SCAN. r²SCAN adds the shifts from a finer k-mesh and from spin–orbit coupling. The potentials at the atoms of an r²SCAN superlattice line up the two layers, whose middles are held while the interfaces relax, and the barriers are the mean of its two interfaces'."}, "check_against_measurements": {"summary": "The barrier for electrons was compared with 10 measured junctions of β-(Al,Ga)₂O₃ on β-Ga₂O₃ (Bhuiyan et al., 2020, 2021 and 2023; Wakabayashi et al., 2018), each a valence offset from photoemission plus measured gaps, with up to 52% Al, which was rounded to eighths. Its mean error was 0.07 eV in a value and 0.12 eV in a change between two junctions, but nine of the ten come from one laboratory and are uncertain by 0.15 to 0.2 eV, and four are on (100), which isn't offered here since its calculated value depends by up to 0.2 eV on where the alloy's cell is cut. The barrier for holes, on which the type of alignment rests, failed its check, and the face's effect, alloys with In or more Al, other substrates and the gaps are unchecked.", "properties": {"barrier for electrons": {"bar": "met", "least_change_taken_as_resolved": "0.2 eV"}}, "failed": {"barrier for holes": "an error in a change of 0.133 eV, against a bar of 0.06 and 0.125 for predicting no change"}}, "warnings": "An alloy is one small ordered cell, the interfaces are undoped, and the atoms don't vibrate. Whether a layer could be grown, or would relax its strain, separate or take another structure, is untested.", "definitions": "The barrier for electrons is the second layer's conduction edge less the first's, and that for holes is the first's valence edge less the second's. Of the four methods, the last is the result, and the only one that the check against measurements speaks of. The substrate only sets the lattice in the plane. Strain is positive under tension, against a lattice that in an alloy is interpolated linearly between calculated ones.", "barriers_from_the_first_layer_into_the_second_eV": {"r²SCAN": {"electrons": -0.339, "holes": -0.176}, "HSE06": {"electrons": -0.338, "holes": -0.185}, "dielectric-dependent hybrid": {"electrons": -0.389, "holes": -0.258}, "that hybrid with spin–orbit coupling": {"electrons": -0.388, "holes": -0.259}}, "calculated_alignment": "straddling (type I)", "layers": [{"material": "β-Al₁.₂₅Ga₀.₇₅O₃", "is_an_ordered_model_of_an_alloy": true, "strains_along_the_cell_vectors_in_the_plane_percent": [2.28, 2.13], "principal_strains_in_the_plane_percent": [2.13, 2.28], "strain_along_the_growth_percent": -1.46, "mean_bonds_A": {"Al–O": 1.955, "Al–O in tetrahedra": 1.796, "Ga–O in tetrahedra": 1.849}, "electronic_permittivity_r2scan": 3.28, "share_of_exact_exchange": 0.305, "orbitals_of_the_edges_r2scan": {"valence": {"O 2p": 0.984, "Ga 3d": 0.008}, "conduction": {"O 2s": 0.306, "O 2p": 0.061, "Al 3s": 0.253, "Ga 4s": 0.372}}, "gap_eV": {"r²SCAN": 3.987, "HSE06": 5.103, "dielectric-dependent hybrid": 6.416, "that hybrid with spin–orbit coupling": 6.416}, "structure_before_relaxing_A": {"symbols": ["O", "O", "O", "O", "O", "O", "O", "O", "O", "O", "O", "O", "Al", "Al", "Al", "Al", "Al", "Ga", "Ga", "Ga"], "cell": [[14.720552, 0.0, 0.0], [0.0, 3.021, 0.0], [3.313277, 0.0, 4.534616]], "positions": [[3.265637, 0.0, 0.984012], [10.625912, 1.5105, 0.984012], [13.020582, 0.0, 0.997616], [5.660306, 1.5105, 0.997616], [8.179412, 0.0, 1.201673], [15.539688, 1.5105, 1.201673], [9.854417, 0.0, 3.332943], [2.494141, 1.5105, 3.332943], [5.013247, 0.0, 3.537], [12.373523, 1.5105, 3.537], [14.768192, 0.0, 3.550604], [7.407916, 1.5105, 3.550604], [5.024867, 0.0, 0.027208], [12.385143, 1.5105, 0.027208], [13.008961, 0.0, 4.507408], [5.648685, 1.5105, 4.507408], [14.671314, 0.0, 1.745827], [7.311038, 1.5105, 1.745827], [3.362515, 0.0, 2.788789], [10.722791, 1.5105, 2.788789]]}, "structure_after_relaxing_A": {"symbols": ["O", "O", "O", "O", "O", "O", "O", "O", "O", "O", "O", "O", "Al", "Al", "Al", "Al", "Al", "Ga", "Ga", "Ga"], "cell": [[14.720552, 0.0, 0.0], [0.0, 3.021, 0.0], [3.433906, 0.0, 4.527239]], "positions": [[3.298296, 0.0, 0.970497], [10.705946, 1.5105, 0.95313], [13.11463, 0.0, 0.942595], [5.670029, 1.5105, 0.954686], [8.270641, 0.0, 1.14817], [15.547719, 1.5105, 1.193302], [9.889336, -0.0, 3.370731], [2.529819, 1.5105, 3.350431], [5.097009, -0.0, 3.60884], [12.47964, 1.5105, 3.571401], [14.841683, 0.0, 3.513007], [7.463, 1.5105, 3.568287], [4.987704, -0.0, 0.013072], [12.391768, 1.5105, 0.019162], [13.172844, 0.0, 4.490523], [5.762661, 1.5105, 4.543476], [14.728628, 0.0, 1.705959], [7.358023, 1.5105, 1.697588], [3.436596, -0.0, 2.832783], [10.798606, 1.5105, 2.824746]]}}, {"material": "β-AlIn₀.₂₅Ga₀.₇₅O₃", "is_an_ordered_model_of_an_alloy": true, "strains_along_the_cell_vectors_in_the_plane_percent": [0.0, 0.0], "principal_strains_in_the_plane_percent": [-0.0, 0.0], "strain_along_the_growth_percent": 0.07, "mean_bonds_A": {"In–O": 2.129, "Al–O": 1.951, "Al–O in tetrahedra": 1.795, "Ga–O in tetrahedra": 1.839}, "electronic_permittivity_r2scan": 3.4, "share_of_exact_exchange": 0.294, "orbitals_of_the_edges_r2scan": {"valence": {"O 2p": 0.98, "Al 3p": 0.007}, "conduction": {"O 2s": 0.286, "O 2p": 0.091, "In 5s": 0.166, "Al 3s": 0.137, "Al 3p": 0.008, "Ga 4s": 0.296, "Ga 4p": 0.012}}, "gap_eV": {"r²SCAN": 3.473, "HSE06": 4.58, "dielectric-dependent hybrid": 5.769, "that hybrid with spin–orbit coupling": 5.769}, "structure_before_relaxing_A": {"symbols": ["O", "O", "O", "O", "O", "O", "O", "O", "O", "O", "O", "O", "In", "Al", "Al", "Al", "Al", "Ga", "Ga", "Ga"], "cell": [[14.720552, 0.0, 0.0], [0.0, 3.021, 0.0], [3.4063, 0.0, 4.653538]], "positions": [[3.285822, 0.0, 1.009818], [10.646098, 1.5105, 1.009818], [13.041047, 0.0, 1.023778], [5.680771, 1.5105, 1.023778], [8.204063, 0.0, 1.233187], [15.564339, 1.5105, 1.233187], [9.922788, 0.0, 3.42035], [2.562512, 1.5105, 3.42035], [5.085805, 0.0, 3.629759], [12.446081, 1.5105, 3.629759], [14.841029, 0.0, 3.64372], [7.480753, 1.5105, 3.64372], [5.025425, 0.0, 0.027921], [12.385701, 1.5105, 0.027921], [13.101426, 0.0, 4.625616], [5.74115, 1.5105, 4.625616], [14.707127, 0.0, 1.791612], [7.346852, 1.5105, 1.791612], [3.419724, 0.0, 2.861926], [10.78, 1.5105, 2.861926]]}, "structure_after_relaxing_A": {"symbols": ["O", "O", "O", "O", "O", "O", "O", "O", "O", "O", "O", "O", "In", "Al", "Al", "Al", "Al", "Ga", "Ga", "Ga"], "cell": [[14.720552, 0.0, 0.0], [0.0, 3.021, 0.0], [3.448173, 0.0, 4.656591]], "positions": [[3.083773, 0.0, 1.041761], [10.750941, 1.5105, 0.931721], [13.069028, 0.0, 0.981753], [5.761605, 1.5105, 1.189765], [8.374576, 0.0, 1.193843], [15.446603, 1.5105, 1.262656], [10.140069, 0.0, 3.344951], [2.496832, 1.5105, 3.457069], [4.967331, 0.0, 3.76311], [12.601926, 1.5105, 3.678362], [14.878855, 0.0, 3.60788], [7.322133, 1.5105, 3.608914], [5.01399, 0.0, -0.01356], [12.395027, 1.5105, -0.010257], [13.257564, 0.0, 4.618507], [5.610166, 1.5105, 4.691031], [14.668768, 0.0, 1.793703], [7.47698, 1.5105, 1.754847], [3.357873, 0.0, 2.889925], [11.013206, 1.5105, 2.779929]]}}], "superlattice": {"thicknesses_A": {"β-Al₁.₂₅Ga₀.₇₅O₃": 13.6, "β-AlIn₀.₂₅Ga₀.₇₅O₃": 14.0}, "atoms_held": [1, 4, 7, 10, 13, 16, 19, 22, 25, 28, 31, 34, 37, 40, 43, 46, 49, 52, 55, 58, 61, 64, 67, 70, 73, 76, 79, 82, 85, 88, 91, 94, 97, 100, 103, 106, 109, 112, 115, 118], "structure_before_relaxing_A": {"symbols": ["O", "O", "O", "O", "O", "O", "O", "O", "O", "O", "O", "O", "O", "O", "O", "O", "O", "O", "O", "O", "O", "O", "O", "O", "O", "O", "O", "O", "O", "O", "O", "O", "O", "O", "O", "O", "Al", "Al", "Al", "Al", "Al", "Al", "Al", "Al", "Al", "Al", "Al", "Al", "Al", "Al", "Al", "Ga", "Ga", "Ga", "Ga", "Ga", "Ga", "Ga", "Ga", "Ga", "O", "O", "O", "O", "O", "O", "O", "O", "O", "O", "O", "O", "O", "O", "O", "O", "O", "O", "O", "O", "O", "O", "O", "O", "O", "O", "O", "O", "O", "O", "O", "O", "O", "O", "O", "O", "In", "In", "In", "Al", "Al", "Al", "Al", "Al", "Al", "Al", "Al", "Al", "Al", "Al", "Al", "Ga", "Ga", "Ga", "Ga", "Ga", "Ga", "Ga", "Ga", "Ga"], "cell": [[14.720552, 0.0, 0.0], [0.0, 3.021, 0.0], [5.925685, 0.0, 27.55149]], "positions": [[3.298296, 0.0, 0.970497], [6.732202, 0.0, 5.497736], [10.166108, 0.0, 10.024975], [10.705946, 1.5105, 0.95313], [14.139852, 1.5105, 5.480369], [2.853206, 1.5105, 10.007608], [13.11463, 0.0, 0.942595], [1.827984, 0.0, 5.469834], [5.26189, 0.0, 9.997073], [5.670029, 1.5105, 0.954686], [9.103935, 1.5105, 5.481925], [12.537841, 1.5105, 10.009164], [8.270641, 0.0, 1.14817], [11.704547, 0.0, 5.675409], [15.138453, 0.0, 10.202648], [0.827167, 1.5105, 1.193302], [4.261073, 1.5105, 5.720541], [7.694979, 1.5105, 10.24778], [9.889336, 0.0, 3.370731], [13.323242, 0.0, 7.89797], [16.757148, 0.0, 12.425209], [2.529819, 1.5105, 3.350431], [5.963725, 1.5105, 7.87767], [9.397631, 1.5105, 12.404909], [5.097009, 0.0, 3.60884], [8.530915, 0.0, 8.136079], [11.964821, 0.0, 12.663318], [12.47964, 1.5105, 3.571401], [15.913546, 1.5105, 8.09864], [4.6269, 1.5105, 12.625879], [14.841683, 0.0, 3.513007], [3.555037, 0.0, 8.040246], [6.988943, 0.0, 12.567485], [7.463, 1.5105, 3.568287], [10.896906, 1.5105, 8.095526], [14.330812, 1.5105, 12.622765], [4.987704, 0.0, 0.013072], [8.42161, 0.0, 4.540311], [11.855516, 0.0, 9.06755], [12.391768, 1.5105, 0.019162], [1.105122, 1.5105, 4.546401], [4.539028, 1.5105, 9.07364], [13.172844, 0.0, 4.490523], [16.60675, 0.0, 9.017762], [5.320104, 0.0, 13.545001], [5.762661, 1.5105, 4.543476], [9.196567, 1.5105, 9.070715], [12.630473, 1.5105, 13.597954], [14.728628, 0.0, 1.705959], [3.441982, 0.0, 6.233198], [6.875888, 0.0, 10.760437], [7.358023, 1.5105, 1.697588], [10.791929, 1.5105, 6.224827], [14.225835, 1.5105, 10.752066], [3.436596, 0.0, 2.832783], [6.870502, 0.0, 7.360022], [10.304408, 0.0, 11.887261], [10.798606, 1.5105, 2.824746], [14.232512, 1.5105, 7.351985], [2.945866, 1.5105, 11.879224], [13.385491, 0.0, 14.623478], [16.833664, 0.0, 19.280069], [5.561285, 0.0, 23.93666], [6.332107, 1.5105, 14.513438], [9.78028, 1.5105, 19.170029], [13.228453, 1.5105, 23.82662], [8.650194, 0.0, 14.56347], [12.098367, 0.0, 19.220061], [15.54654, 0.0, 23.876652], [16.063323, 1.5105, 14.771482], [4.790944, 1.5105, 19.428073], [8.239117, 1.5105, 24.084664], [3.955742, 0.0, 14.77556], [7.403915, 0.0, 19.432151], [10.852088, 0.0, 24.088742], [11.027769, 1.5105, 14.844373], [14.475942, 1.5105, 19.500964], [17.924115, 1.5105, 24.157555], [5.721235, 0.0, 16.926668], [9.169408, 0.0, 21.583259], [12.617581, 0.0, 26.23985], [12.79855, 1.5105, 17.038786], [16.246723, 1.5105, 21.695377], [19.694896, 1.5105, 26.351968], [15.269049, 0.0, 17.344827], [18.717222, 0.0, 22.001418], [7.444843, 0.0, 26.658009], [8.183092, 1.5105, 17.260079], [11.631265, 1.5105, 21.91667], [15.079438, 1.5105, 26.573261], [10.460021, 0.0, 17.189597], [13.908194, 0.0, 21.846188], [17.356367, 0.0, 26.502779], [17.623851, 1.5105, 17.190631], [6.351472, 1.5105, 21.847222], [9.799645, 1.5105, 26.503813], [15.315708, 0.0, 13.568157], [4.043329, 0.0, 18.224748], [7.491502, 0.0, 22.881339], [7.976193, 1.5105, 13.57146], [11.424366, 1.5105, 18.228051], [14.872539, 1.5105, 22.884642], [8.83873, 0.0, 18.200224], [12.286903, 0.0, 22.856815], [15.735076, 0.0, 27.513406], [15.911884, 1.5105, 18.272748], [19.360057, 1.5105, 22.929339], [2.161993, 1.5105, 0.03444], [10.249934, 0.0, 15.37542], [13.698107, 0.0, 20.032011], [17.14628, 0.0, 24.688602], [17.778698, 1.5105, 15.336564], [6.506319, 1.5105, 19.993155], [9.954492, 1.5105, 24.649746], [13.659591, 0.0, 16.471642], [17.107764, 0.0, 21.128233], [5.835385, 0.0, 25.784824], [6.594372, 1.5105, 16.361646], [10.042545, 1.5105, 21.018237], [13.490718, 1.5105, 25.674828]]}, "structure_after_relaxing_A": {"symbols": ["O", "O", "O", "O", "O", "O", "O", "O", "O", "O", "O", "O", "O", "O", "O", "O", "O", "O", "O", "O", "O", "O", "O", "O", "O", "O", "O", "O", "O", "O", "O", "O", "O", "O", "O", "O", "Al", "Al", "Al", "Al", "Al", "Al", "Al", "Al", "Al", "Al", "Al", "Al", "Al", "Al", "Al", "Ga", "Ga", "Ga", "Ga", "Ga", "Ga", "Ga", "Ga", "Ga", "O", "O", "O", "O", "O", "O", "O", "O", "O", "O", "O", "O", "O", "O", "O", "O", "O", "O", "O", "O", "O", "O", "O", "O", "O", "O", "O", "O", "O", "O", "O", "O", "O", "O", "O", "O", "In", "In", "In", "Al", "Al", "Al", "Al", "Al", "Al", "Al", "Al", "Al", "Al", "Al", "Al", "Ga", "Ga", "Ga", "Ga", "Ga", "Ga", "Ga", "Ga", "Ga"], "cell": [[14.720552, 0.0, 0.0], [0.0, 3.021, 0.0], [5.925685, 0.0, 27.55149]], "positions": [[3.288425, -0.0, 0.927839], [6.732202, 0.0, 5.497736], [10.153469, -0.0, 10.020738], [10.685109, 1.5105, 0.929164], [14.139852, 1.5105, 5.480369], [2.868997, 1.5105, 9.963254], [13.089787, -0.0, 0.922796], [1.827984, 0.0, 5.469834], [5.248303, -0.0, 10.010741], [5.677682, 1.5105, 0.927416], [9.103935, 1.5105, 5.481925], [12.50913, 1.5105, 9.98957], [8.267751, -0.0, 1.127009], [11.704547, 0.0, 5.675409], [15.145301, 0.0, 10.231579], [0.813666, 1.5105, 1.179621], [4.261073, 1.5105, 5.720541], [7.687475, 1.5105, 10.243245], [9.886256, -0.0, 3.363865], [13.323242, 0.0, 7.89797], [17.002595, 0.0, 12.343054], [2.529192, 1.5105, 3.341024], [5.963725, 1.5105, 7.87767], [9.380734, 1.5105, 12.40693], [5.083086, -0.0, 3.597885], [8.530915, 0.0, 8.136079], [11.865557, -0.0, 12.728341], [12.467743, 1.5105, 3.566999], [15.913546, 1.5105, 8.09864], [4.759013, 1.5105, 12.653018], [14.833432, -0.0, 3.503336], [3.555037, 0.0, 8.040246], [7.046016, 0.0, 12.573047], [7.458299, 1.5105, 3.559433], [10.896906, 1.5105, 8.095526], [14.134726, 1.5105, 12.566825], [4.993413, -0.0, -0.017143], [8.42161, 0.0, 4.540311], [11.837707, -0.0, 9.048694], [12.366748, 1.5105, -0.011332], [1.105122, 1.5105, 4.546401], [4.535888, 1.5105, 9.041829], [13.168966, -0.0, 4.474831], [16.60675, 0.0, 9.017762], [5.413025, 0.0, 13.585195], [5.754023, 1.5105, 4.525688], [9.196567, 1.5105, 9.070715], [12.490136, 1.5105, 13.673634], [14.712351, -0.0, 1.682253], [3.441982, 0.0, 6.233198], [6.874455, 0.0, 10.769724], [7.359842, 1.5105, 1.681081], [10.791929, 1.5105, 6.224827], [14.188635, 1.5105, 10.708877], [3.424231, -0.0, 2.794446], [6.870502, 0.0, 7.360022], [10.266123, -0.0, 11.880389], [10.790864, 1.5105, 2.800593], [14.232512, 1.5105, 7.351985], [3.150687, 1.5105, 11.799993], [13.396427, 0.0, 14.664275], [16.833664, 0.0, 19.280069], [5.57421, 0.0, 23.941067], [6.356667, 1.5105, 14.543108], [9.78028, 1.5105, 19.170029], [13.214336, 1.5105, 23.872722], [8.675067, 0.0, 14.582352], [12.098367, 0.0, 19.220061], [15.560136, 0.0, 23.860247], [16.061439, 1.5105, 14.779209], [4.790944, 1.5105, 19.428073], [8.274187, 1.5105, 24.105727], [3.965418, 0.0, 14.802792], [7.403915, 0.0, 19.432151], [10.849702, -0.0, 24.067061], [11.038394, 1.5105, 14.86463], [14.475942, 1.5105, 19.500964], [17.931613, 1.5105, 24.162996], [5.728594, 0.0, 16.941943], [9.169408, 0.0, 21.583259], [12.38464, -0.0, 26.329835], [12.800411, 1.5105, 17.048668], [16.246723, 1.5105, 21.695377], [19.703314, 1.5105, 26.348434], [15.283032, 0.0, 17.354282], [18.717222, 0.0, 22.001418], [7.529041, 0.0, 26.604569], [8.199026, 1.5105, 17.264222], [11.631265, 1.5105, 21.91667], [14.955983, 1.5105, 26.550624], [10.468758, 0.0, 17.201583], [13.908194, 0.0, 21.846188], [17.297915, -0.0, 26.499035], [17.624282, 1.5105, 17.197461], [6.351472, 1.5105, 21.847222], [9.979277, 1.5105, 26.559942], [15.301547, -0.0, 13.581787], [4.043329, 0.0, 18.224748], [7.506877, 0.0, 22.902032], [8.00158, 1.5105, 13.605006], [11.424366, 1.5105, 18.228051], [14.876628, 1.5105, 22.91343], [8.844369, 0.0, 18.216518], [12.286903, 0.0, 22.856815], [15.64714, -0.0, 27.479683], [15.920807, 1.5105, 18.288651], [19.360057, 1.5105, 22.929339], [2.294274, 1.5105, -0.042269], [10.263917, 0.0, 15.401335], [13.698107, 0.0, 20.032011], [17.144742, -0.0, 24.680454], [17.775378, 1.5105, 15.347507], [6.506319, 1.5105, 19.993155], [9.994637, 1.5105, 24.690284], [13.671957, 0.0, 16.507669], [17.107764, 0.0, 21.128233], [5.863479, 0.0, 25.793352], [6.602707, 1.5105, 16.3911], [10.042545, 1.5105, 21.018237], [13.296245, 1.5105, 25.756372]]}}, "run_times": ["r²SCAN relaxation of a strained layer in the DFT code, 2 runs (20 atoms): 44 to 53 s each on 16 vCPUs (Intel Xeon).", "r²SCAN bands and permittivity of a strained layer in the DFT code, 2 runs (20 atoms): 45 to 91 s each on 16 vCPUs (AMD EPYC, Intel Xeon).", "r²SCAN, HSE06, dielectric-dependent hybrid and spin–orbit levels of a strained layer in the DFT code, 2 runs (20 atoms): 49 to 61 s each on 16 vCPUs (AMD EPYC).", "r²SCAN relaxation of the superlattice (120 atoms): 52 s on 16 vCPUs (AMD EPYC)."]}